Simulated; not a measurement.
{"formula": "Sr4SiP4", "space_group": "P4_2/nmc", "property": "band gap", "method": {"name": "HSE06, without phonons or spin–orbit coupling, but for the values that name the coupling", "program": "dft", "known_error": "In our tests on 150 semiconductors to which it gave 1 to 4 eV, HSE06 missed the measured gap by 0.3 eV on average, and was up to about 1 eV too narrow in ionic ones."}, "notes": ["HSE06's band edges were sought on its k-mesh, at points where the ground state's bands lie at or near their edges, and where its own levels pointed to a narrower gap. So a place that symmetry doesn't fix is usually taken from those bands, and is only rough.", "Coordinates of k are in the reciprocal axes of the conventional cell."], "caution": "The crystal's structure or ground state is in some doubt; see the notes after the results.", "structure": {"origin_choice": 2, "cell": {"a": 8.661, "c": 6.366}, "sites": [["Sr", "8g", 0.25, 0.0197, 0.5703], ["Si", "2a", 0.75, 0.25, 0.75], ["P", "8g", 0.25, 0.529, 0.0529]], "relaxed_in": "r²SCAN+rVV10", "starting_structure": "a calculated one from the Alexandria database"}, "values": {"band_gap_eV": 1.23, "gap_type": "direct", "valence_top_at": "near k = (0, 0, 0.13)", "conduction_bottom_at": "near k = (0, 0, 0.13)", "least_direct_gap_eV": 1.23, "band_gap_with_spin_orbit_eV": 1.23}, "ground_state": {"method": "r²SCAN+rVV10", "program": "dft", "energy_above_hull_meV_per_atom": 34, "band_gap_eV": 0.81, "magnetic_order": "none"}, "notes_on_the_results": {"notes": ["The valence bands are as high at Γ, to within 0.01 eV.", "Spin–orbit coupling doesn't change the gap in r²SCAN on this structure, and so is taken not to change HSE06's.", "The remaining notes are on the crystal's structure and ground state.", "The crystal lies 34 meV per atom above another structure of this formula, one from the Materials Project in space group P-43n."]}, "run_times": {"this_property": ["HSE06 single point with band energies (18 atoms, 54 k-points, bands at 6 k-points): 23 s on 32 vCPUs (AMD EPYC).", "r²SCAN single point, 2 runs (18 atoms): 11 s (24 k-points) and 17 s (72 k-points) on 4 vCPUs (AMD EPYC).", "r²SCAN single point with band energies (18 atoms, 54 k-points, bands at 54 k-points): 11 s on 16 vCPUs (AMD EPYC).", "r²SCAN single point with band energies (18 atoms, 54 k-points, bands at 9 k-points): 17 s on 4 vCPUs (AMD EPYC).", "r²SCAN+SOC single point with band energies (18 atoms, 54 k-points, with a search for the band edges over many further k-points): 20 s on 16 vCPUs (AMD EPYC).", "Together these used 24 vCPU-minutes.", "Of these, the runs added for a study of the band edges with spin–orbit coupling (methods run: r²SCAN, r²SCAN+SOC) used 11 vCPU-minutes.", "A calculation may also rest on runs that weren't added for it."]}}